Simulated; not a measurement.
{"formula": "BaNp2F11", "space_group": "Ima2", "property": "Bader charges", "method": {"name": "r²SCAN+U (U = 1 eV on Np), with Bader's analysis of the density", "program": "our DFT code", "known_error": "In our tests on over 100 crystals, our DFT code's and VASP's mean charges of an element differed by 0.01 e in the median, and by about 0.3 e at most, in perchlorates, where our DFT code's match a calculation with all the electrons."}, "notes": ["Sites are numbered by element in the order of the structure's list, and are given only where an element's atoms differ by 0.05 e or more.", "A Bader charge is not an oxidation state: in a salt it's usually smaller, and in an alloy it also counts how the atoms share the space.", "Our own script averages the atoms' charges, and gives any maximum of the density on a bond between two like atoms of a non-metal or metalloid to those atoms.", "The values leave out spin–orbit coupling.", "The remaining notes are on the crystal's structure and ground state.", "The ground state's moments on neptunium are the spins alone, without the orbital moments that spin–orbit coupling brings. The real moments on neptunium, and their order, may be quite different, or they may vanish.", "The ground state's two gaps alone don't show whether spin–orbit coupling has inverted the bands.", "With spin–orbit coupling a gap in r²SCAN+U is usually too narrow, unless the bands are inverted, so it needn't be nearer the real one than the gap without.", "r²SCAN+U can choose the wrong magnetic order, or give one to a crystal that really has none.", "With a U, an order of the f orbitals can distort a crystal far more than it really does."], "caution": "The crystal's structure or ground state is in some doubt; see the notes after the results.", "values": {"mean_charges_e": {"Ba": 1.79, "Np": 2.98, "F": -0.7}, "charges_of_unlike_sites_e": {"Np1": 3.1, "Np2": 2.85, "F1": -0.73, "F2": -0.7, "F3": -0.73, "F4": -0.75, "F5": -0.65, "F6": -0.74, "F7": -0.65}, "mean_basin_volumes_Å3": {"Ba": 24.6, "Np": 15.5, "F": 16.5}}, "structure": {"cell": {"a": 12.212, "b": 8.495, "c": 10.698}, "sites": [["Ba", "4a", 0, 0, 0], ["Np", "4b", 0.25, 0.1406, 0.3268], ["Np", "4b", 0.25, 0.6481, 0.1857], ["F", "4b", 0.25, 0.0063, 0.5078], ["F", "4b", 0.25, 0.1407, 0.7299], ["F", "4b", 0.25, 0.6274, 0.7977], ["F", "8c", 0.1185, 0.5876, 0.3117], ["F", "8c", 0.1257, 0.093, 0.2004], ["F", "8c", 0.1264, 0.7288, 0.5807], ["F", "8c", 0.1287, 0.2482, 0.432]], "relaxed_in": "r²SCAN+U (U = 1 eV on Np)", "starting_structure": "a calculated one from the Alexandria database"}, "ground_state": {"method": "r²SCAN+U", "program": "our DFT code", "energy_above_hull_meV_per_atom": 11, "magnetic_order": "ferromagnetic", "kind_of_order_is_decided_in_this_method": false}, "notes_on_the_results": {"notes": ["The basins leave out 14% of the cell, where the density is under 0.001 electrons per bohr³.", "The remaining notes are on the crystal's structure and ground state.", "The crystal's relaxation began in space group Ibam with 28 atoms in the primitive cell, and didn't keep that symmetry.", "The magnetic order is undecided, since the lowest states are too close to rank with confidence."]}, "run_times": {"this_property": ["Our DFT code, r²SCAN+U single point with Bader charges (28 atoms, 96 k-points, spin-polarised): 1.7 min on 16 vCPUs (AMD EPYC)."]}}